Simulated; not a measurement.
{"material": "amorphous Ge₀.₇Si₀.₃O₂ on monolayer WSe₂", "family": "amorphous insulators on monolayer channels", "design": {"channel": "WSe2", "host": "Ge", "guest": "Si", "share": 0.3, "nitrogen": 0}, "what": "one cell of amorphous Ge₀.₇Si₀.₃O₂", "formula": "Ge26O74Si11", "method": "Quenched from the melt with the learned potential PET-MAD, which also gave the vibrations, and relaxed with its cell in r²SCAN (our DFT code). The gap with vibrations is from one snapshot, so its difference from the gap at rest is noisy. A gap is at Γ. It passes over one filled level for every 20 anions, and up to as many empty ones that are spread over fewer than ten atoms. The optical permittivity is from r²SCAN in VASP.", "check_against_measurements": {"summary": "This method failed its check, against 20 barriers for holes by photoemission on MoS₂ and WS₂ of one or more layers. A change of insulator was 1.31 eV off (root mean square), where 0.5 was allowed and predicting no change gives 1.28. The values were 1.0 eV off, and the worst, one each of TiO₂ and ZnO, 2.5 eV. Three changes of channel on silica were 0.95 eV off, against 0.57. Six conduction edges by internal photoemission were from 0.4 eV too low to 1.4 eV too high. These figures are from before hydrogen was tethered to the anions in the melt. The channel's gap, which the barrier for electrons subtracts, is unchecked, as are the density, the permittivity and the bonds.", "properties": {}}, "caveats": ["By our own rule, a cell is partly crystallised if its cations' strongest Bragg peak is over half a perfect crystal's. Glassy ones have 0.15 to 0.4 of it, and some lie between.", "The hybrid's gaps of these glasses can miss those of real films by about 2 eV either way. Silica's is 9.9 eV against a measured 8.9 (Afanas'ev and Stesmans, 2000)."], "quench_ps": 13.8, "partly_crystallised": false, "density_g_cm3": 3.213, "optical_permittivity_zz": 2.407, "gap_ev": {"r2scan": 4.226, "hse06": 5.45, "dielectric_dependent_pbe0": 8.016, "dielectric_dependent_pbe0_with_vibrations": 7.416}, "cations": {"Ge": {"anions_around": 4.038, "median_bond_angstrom": 1.746}, "Si": {"anions_around": 4.0, "median_bond_angstrom": 1.625}}, "largest_force_left_ev_angstrom": 0.025, "structure_from_learned_potential": {"lattice_angstrom": [[12.125, 0.0, 0.0], [0.0, 12.125, 0.0], [0.0, 0.0, 12.125]], "sites_fractional": [["O", 0.2886, 0.5065, 0.5216], ["Ge", 0.4469, 0.2569, 0.4761], ["O", 0.0141, 0.2851, 0.1825], ["O", 0.4005, 0.7564, 0.2986], ["Ge", 0.6303, 0.8583, 0.0838], ["O", 0.2809, 0.0058, 0.9982], ["Ge", 0.3642, 0.789, 0.5987], ["O", 0.4501, 0.3764, 0.2284], ["O", 0.0287, 0.7886, 0.4855], ["Ge", 0.2667, 0.1428, 0.7462], ["O", 0.6784, 0.3904, 0.2601], ["O", 0.1021, 0.565, 0.7778], ["O", 0.1021, 0.199, 0.375], ["Si", 0.3652, 0.2737, 0.2351], ["O", 0.8686, 0.7037, 0.7097], ["O", 0.2209, 0.0098, 0.7787], ["O", 0.6251, 0.0303, 0.7755], ["Si", 0.5905, 0.8008, 0.4989], ["Ge", 0.9435, 0.8986, 0.5019], ["O", 0.1675, 0.6503, 0.3954], ["O", 0.2307, 0.8012, 0.883], ["Ge", 0.292, 0.9307, 0.8761], ["Ge", 0.4232, 0.6234, 0.2524], ["O", 0.0206, 0.1727, 0.7734], ["Si", 0.8067, 0.1206, 0.2538], ["O", 0.2726, 0.9117, 0.2076], ["O", 0.7338, 0.8266, 0.1807], ["O", 0.8297, 0.6335, 0.0302], ["Ge", 0.0998, 0.7826, 0.944], ["Ge", 0.4792, 0.2464, 0.0244], ["O", 0.1018, 0.3799, 0.6591], ["O", 0.6251, 0.8059, 0.3702], ["O", 0.1313, 0.0878, 0.1508], ["O", 0.4035, 0.341, 0.9458], ["O", 0.3845, 0.3108, 0.5936], ["Si", 0.8779, 0.4187, 0.8435], ["O", 0.5799, 0.9276, 0.5405], ["Si", 0.9229, 0.1751, 0.8642], ["O", 0.687, 0.744, 0.5732], ["Ge", 0.4942, 0.0613, 0.8283], ["O", 0.6254, 0.542, 0.0332], ["Ge", 0.1188, 0.3061, 0.2802], ["Ge", 0.4093, 0.8899, 0.2462], ["O", 0.5217, 0.1331, 0.9482], ["O", 0.9818, 0.4391, 0.9278], ["O", 0.434, 0.9323, 0.8526], ["O", 0.7537, 0.2115, 0.1737], ["Si", 0.2914, 0.3648, 0.8762], ["Ge", 0.7294, 0.9845, 0.8623], ["O", 0.8565, 0.1757, 0.3658], ["O", 0.4073, 0.1912, 0.138], ["O", 0.4979, 0.1314, 0.5207], ["O", 0.2089, 0.4393, 0.9518], ["Ge", 0.9801, 0.1536, 0.4352], ["O", 0.5994, 0.3103, 0.0636], ["O", 0.4572, 0.6011, 0.901], ["O", 0.0933, 0.6472, 0.9903], ["O", 0.0002, 0.825, 0.8447], ["O", 0.9617, 0.2223, 0.5595], ["O", 0.7699, 0.4846, 0.8802], ["O", 0.5118, 0.914, 0.1475], ["O", 0.3559, 0.9326, 0.5735], ["O", 0.0105, 0.0152, 0.4574], ["Ge", 0.7265, 0.7264, 0.7083], ["O", 0.7172, 0.0265, 0.2888], ["O", 0.8455, 0.0653, 0.8503], ["Ge", 0.5537, 0.425, 0.3158], ["Ge", 0.0975, 0.5233, 0.9162], ["Ge", 0.0666, 0.2403, 0.6551], ["O", 0.5837, 0.7528, 0.9998], ["O", 0.4396, 0.6284, 0.1106], ["O", 0.4714, 0.7397, 0.5123], ["O", 0.5368, 0.5675, 0.3239], ["O", 0.1927, 0.1747, 0.6266], ["O", 0.3127, 0.5347, 0.2782], ["Ge", 0.1202, 0.6891, 0.5239], ["Si", 0.9096, 0.8275, 0.7506], ["Ge", 0.2253, 0.5202, 0.3898], ["Si", 0.7591, 0.527, 0.0104], ["O", 0.9259, 0.9093, 0.6469], ["O", 0.981, 0.1688, 0.9831], ["O", 0.6923, 0.957, 0.9967], ["O", 0.8319, 0.8689, 0.4165], ["O", 0.6307, 0.6586, 0.7829], ["O", 0.4765, 0.5335, 0.6593], ["O", 0.3644, 0.2273, 0.3614], ["O", 0.2368, 0.2459, 0.8436], ["O", 0.0901, 0.8753, 0.0544], ["O", 0.2404, 0.3073, 0.2056], ["Ge", 0.4871, 0.6316, 0.765], ["Ge", 0.0066, 0.1531, 0.1214], ["Ge", 0.1922, 0.9675, 0.1039], ["Si", 0.7048, 0.3319, 0.1421], ["O", 0.789, 0.4122, 0.0796], ["O", 0.9083, 0.0672, 0.184], ["O", 0.7766, 0.8571, 0.7933], ["O", 0.4158, 0.7513, 0.7284], ["O", 0.4359, 0.9823, 0.3536], ["O", 0.23, 0.7378, 0.604], ["Ge", 0.3625, 0.4473, 0.6312], ["Ge", 0.4612, 0.9964, 0.4938], ["O", 0.5438, 0.3588, 0.4438], ["O", 0.8525, 0.2866, 0.8447], ["Ge", 0.7328, 0.8846, 0.3129], ["O", 0.9149, 0.4612, 0.7204], ["Si", 0.5296, 0.6298, 0.012], ["Si", 0.0385, 0.4965, 0.6813], ["O", 0.1203, 0.426, 0.3612], ["O", 0.311, 0.4377, 0.7648], ["O", 0.0446, 0.5775, 0.5758], ["O", 0.4117, 0.1361, 0.7372]]}, "structure_after_r2scan": {"lattice_angstrom": [[12.195, -0.289, -0.503], [-0.289, 11.983, 0.448], [-0.503, 0.448, 12.003]], "sites_fractional": [["O", 0.2334, 0.4673, 0.523], ["Ge", 0.4589, 0.2633, 0.4851], ["O", 0.027, 0.2789, 0.1489], ["O", 0.4297, 0.7592, 0.293], ["Ge", 0.6219, 0.857, 0.0907], ["O", 0.2739, 0.0028, 0.9968], ["Ge", 0.3728, 0.786, 0.5843], ["O", 0.4612, 0.386, 0.2282], ["O", 0.074, 0.8218, 0.5052], ["Ge", 0.2596, 0.1464, 0.7552], ["O", 0.6941, 0.3893, 0.2631], ["O", 0.084, 0.58, 0.7794], ["O", 0.1225, 0.1952, 0.355], ["Si", 0.377, 0.2776, 0.2361], ["O", 0.8684, 0.6933, 0.7435], ["O", 0.2171, 0.005, 0.77], ["O", 0.6151, 0.0365, 0.7878], ["Si", 0.6089, 0.8045, 0.5367], ["Ge", 0.9648, 0.906, 0.5118], ["O", 0.1421, 0.6449, 0.3798], ["O", 0.2282, 0.7921, 0.8945], ["Ge", 0.2874, 0.9263, 0.8803], ["Ge", 0.4393, 0.6221, 0.2629], ["O", 0.9963, 0.1658, 0.7379], ["Si", 0.8189, 0.1209, 0.2327], ["O", 0.2891, 0.9234, 0.223], ["O", 0.7153, 0.8112, 0.2024], ["O", 0.7709, 0.6494, 0.9283], ["Ge", 0.1013, 0.7719, 0.9549], ["Ge", 0.4803, 0.2442, 0.0335], ["O", 0.0778, 0.3944, 0.6877], ["O", 0.6595, 0.8138, 0.4151], ["O", 0.13, 0.0724, 0.1483], ["O", 0.3913, 0.3384, 0.96], ["O", 0.405, 0.3257, 0.5918], ["Si", 0.8593, 0.4119, 0.832], ["O", 0.5898, 0.9332, 0.565], ["Si", 0.922, 0.168, 0.8426], ["O", 0.6854, 0.7447, 0.6346], ["Ge", 0.492, 0.0659, 0.843], ["O", 0.6006, 0.5384, 0.0147], ["Ge", 0.1328, 0.3054, 0.2518], ["Ge", 0.4289, 0.9005, 0.2476], ["O", 0.5237, 0.135, 0.9639], ["O", 0.9602, 0.4415, 0.925], ["O", 0.4291, 0.9334, 0.8705], ["O", 0.771, 0.2287, 0.1609], ["Si", 0.2757, 0.3518, 0.8837], ["Ge", 0.7265, 0.9745, 0.8641], ["O", 0.8816, 0.1638, 0.346], ["O", 0.4215, 0.1888, 0.1558], ["O", 0.4987, 0.1324, 0.5388], ["O", 0.1931, 0.4253, 0.9457], ["Ge", 0.005, 0.1645, 0.4259], ["O", 0.6003, 0.32, 0.0653], ["O", 0.4188, 0.6093, 0.9032], ["O", 0.0888, 0.6304, 0.9992], ["O", 0.0023, 0.8352, 0.8581], ["O", 0.9902, 0.2689, 0.5159], ["O", 0.7415, 0.4509, 0.8637], ["O", 0.5125, 0.9266, 0.1364], ["O", 0.3563, 0.9281, 0.5417], ["O", 0.0251, 0.0394, 0.5043], ["Ge", 0.7283, 0.6948, 0.7792], ["O", 0.7273, 0.0247, 0.2706], ["O", 0.8436, 0.0561, 0.8463], ["Ge", 0.5756, 0.4249, 0.3171], ["Ge", 0.0857, 0.5165, 0.9155], ["Ge", 0.0624, 0.2598, 0.6458], ["O", 0.5656, 0.7515, 0.0097], ["O", 0.4303, 0.6112, 0.1186], ["O", 0.4852, 0.7446, 0.5167], ["O", 0.5644, 0.569, 0.3223], ["O", 0.193, 0.2083, 0.6335], ["O", 0.3369, 0.538, 0.3245], ["Ge", 0.1209, 0.6889, 0.5112], ["Si", 0.9038, 0.8223, 0.7619], ["Ge", 0.2115, 0.5208, 0.3823], ["Si", 0.722, 0.5262, 0.9699], ["O", 0.918, 0.8959, 0.6463], ["O", 0.0035, 0.1628, 0.9551], ["O", 0.698, 0.9479, 0.0024], ["O", 0.8767, 0.8802, 0.3936], ["O", 0.6029, 0.6216, 0.7947], ["O", 0.4297, 0.5533, 0.6538], ["O", 0.3707, 0.2344, 0.3669], ["O", 0.2237, 0.2259, 0.863], ["O", 0.1053, 0.8484, 0.0737], ["O", 0.2546, 0.3086, 0.1874], ["Ge", 0.4621, 0.6342, 0.7683], ["Ge", 0.0138, 0.1447, 0.0987], ["Ge", 0.1978, 0.96, 0.1093], ["Si", 0.7122, 0.347, 0.1409], ["O", 0.7802, 0.448, 0.0751], ["O", 0.9029, 0.0683, 0.1542], ["O", 0.7778, 0.8519, 0.8093], ["O", 0.4191, 0.7687, 0.7261], ["O", 0.4799, 0.9899, 0.3499], ["O", 0.253, 0.701, 0.579], ["Ge", 0.3387, 0.4403, 0.6286], ["Ge", 0.4768, 0.9986, 0.4943], ["O", 0.5708, 0.35, 0.4468], ["O", 0.8488, 0.2771, 0.8282], ["Ge", 0.745, 0.8846, 0.3237], ["O", 0.8907, 0.4723, 0.7113], ["Si", 0.505, 0.6268, 0.0129], ["Si", 0.0155, 0.5117, 0.6816], ["O", 0.1196, 0.4332, 0.3076], ["O", 0.2967, 0.4126, 0.7623], ["O", 0.0255, 0.5912, 0.5682], ["O", 0.4039, 0.149, 0.7533]]}, "run_times": ["r²SCAN and HSE06 on the channel in our DFT code, 2 runs (3 to 12 atoms): 24 to 45 s each on 16 vCPUs (AMD EPYC, Intel Xeon).", "melt, quench and vibrations of the glass with PET-MAD, 6 runs (111 atoms): 1,515 to 1,641 s each on 4 vCPUs (AMD EPYC).", "r²SCAN relaxation of the glass in our DFT code, 6 runs (111 atoms): 100 to 684 s each on 16 vCPUs (AMD EPYC).", "levels of the glass in our DFT code, once with HSE06 and twice with dielectric-dependent PBE0, 6 runs (111 atoms): 326 to 715 s each on 16 vCPUs (AMD EPYC, Intel Xeon).", "melt and quench of the film with PET-MAD, 16 runs (150 atoms): 1,009 to 2,237 s each on 4 vCPUs (AMD EPYC, Intel Xeon).", "relaxation of the sheet on the film with PET-MAD and D3, 16 runs (186 atoms): 239 to 808 s each on 4 vCPUs (AMD EPYC, Intel Xeon).", "r²SCAN+rVV10 relaxation of the stack in our DFT code, 16 runs (186 atoms): 89 to 171 s each on 16 vCPUs (AMD EPYC, Intel Xeon)."]}